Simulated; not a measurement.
{"formula": "Zr3Ru2Au", "space_group": "P4/mmm", "property": "Bader charges", "method": {"name": "r²SCAN, with Bader's analysis of the density", "program": "our DFT code", "known_error": "In our tests on over 100 crystals, our DFT code's and VASP's mean charges of an element differed by 0.01 e in the median, and by about 0.3 e at most, in perchlorates, where our DFT code's match a calculation with all the electrons."}, "notes": ["A Bader charge is not an oxidation state: in a salt it's usually smaller, and in an alloy it also counts how the atoms share the space.", "Our own script averages the atoms' charges, and gives any maximum of the density on a bond between two like atoms of a non-metal or metalloid to those atoms.", "Electrons between the atoms, as in an electride, count as an atom's unless the density has a maximum there.", "The values leave out spin–orbit coupling."], "structure": {"cell": {"a": 3.243, "c": 10.397}, "sites": [["Zr", "1a", 0, 0, 0], ["Zr", "2g", 0, 0, 0.3163], ["Ru", "2h", 0.5, 0.5, 0.1587], ["Au", "1d", 0.5, 0.5, 0.5]], "relaxed_in": "r²SCAN", "starting_structure": "a calculated one from the Alexandria database"}, "values": {"mean_charges_e": {"Zr": 1.55, "Ru": -1.61, "Au": -1.42}, "mean_basin_volumes_Å3": {"Zr": 13.6, "Ru": 22.0, "Au": 24.5}}, "ground_state": {"method": "r²SCAN", "program": "our DFT code", "energy_above_hull_meV_per_atom": 51, "magnetic_order": "none"}, "run_times": {"this_property": ["Our DFT code, r²SCAN single point with Bader charges (6 atoms, 768 k-points): 14 s on 4 vCPUs (AMD EPYC)."]}}